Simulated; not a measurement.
{"formula": "Hg3BeSe4", "space_group": "I-42m", "property": "orbital make-up of the electronic states", "method": {"name": "r²SCAN+rVV10, with Löwdin's projections of the states", "program": "our DFT code", "known_error": "In our tests on 61 crystals, our DFT code and VASP agreed within 0.05 eV on a centre and 1 point on a share nine times in ten, but another choice of orbitals often changes a share by 10 to 60% of itself, and typically moves a centre by 0.1 eV, or by 0.3 for an early metal's d and 0.7 for a metal's p."}, "notes": ["Our DFT code projects the states on free atoms' orbitals, made orthogonal by Löwdin's method, and our own script averages over energy, so counts and shares are approximate.", "A shell's centre is the mean energy of the middle 80% of its filled states, over all its element's atoms, and its marks are the means around their 10% and 90% points. Its count includes its share of the bonds, so a formally empty shell has one too.", "Energies are from the valence-band top, and states are counted down to −17 eV. A shell may have gaps between its marks, so its centre is a mean and needn't be a level. Weight in a distant band can pull a mark far out, and the centre too.", "The shares of the highest filled and the lowest empty state are means over any states that are degenerate with them. Those within 0.3 eV can differ, since a flatter band nearby can outweigh that state.", "These states are calculated without spin–orbit coupling, which would split Hg 5d and Se 4p, and could mix or swap the make-up of the band edges.", "The remaining notes are on the crystal's structure and ground state.", "The ground state's two gaps alone don't show whether spin–orbit coupling has inverted the bands."], "caution": "Some of these results are doubtful; see the notes after them.", "structure": {"cell": {"a": 5.894, "c": 11.666}, "sites": [["Hg", "2a", 0, 0, 0], ["Hg", "4d", 0, 0.5, 0.25], ["Be", "2b", 0, 0, 0.5], ["Se", "8i", 0.2191, 0.2191, 0.3886]], "relaxed_in": "r²SCAN+rVV10", "starting_structure": "a calculated one from the Alexandria database"}, "values": {"filled_shells": {"Hg 5d": {"electrons_per_atom": 10.0, "centre_eV": -6.59, "lower_mark_eV": -7.0, "upper_mark_eV": -5.3}, "Se 4p": {"electrons_per_atom": 4.8, "centre_eV": -2.61, "lower_mark_eV": -6.1, "upper_mark_eV": -0.7}}, "shares_within_0.3_eV_of_the_valence_band_top_percent": {"Se 4p": 87, "Hg 5d": 10, "the rest": 3}, "shares_within_0.3_eV_of_the_conduction_band_bottom_percent": {"Se 4p": 21, "Hg 5d": 1, "the rest": 78}, "shares_of_the_highest_filled_state_percent": {"Se 4p": 88, "Hg 5d": 10, "the rest": 2}, "shares_of_the_lowest_empty_state_percent": {"Se 4p": 9, "the rest": 91}}, "ground_state": {"method": "r²SCAN+rVV10", "program": "our DFT code", "energy_above_hull_meV_per_atom": 38, "magnetic_order": "none"}, "notes_on_the_results": {"notes": ["At the conduction-band bottom the band is so light that few k-points lie near it, so the shares within 0.3 eV of it may be off by 10 points.", "The rest of the states lies in shells that aren't named, such as most elements' outer s, or in no orbital, as between the atoms. At the conduction-band bottom it is so large that the named shells are a poor description. Most metals' empty p shells aren't projected on, so their neighbours' counts and shares take in part of that weight.", "The remaining notes are on the crystal's structure and ground state.", "In r²SCAN+rVV10, a gap as narrow as this crystal's is often half the real one, or less."]}, "run_times": {"this_property": ["Our DFT code, r²SCAN+rVV10 single point with density of states (8 atoms, 6×6×6 k-mesh, 11×11×11 k-mesh for the density of states): 22 s on 16 vCPUs (AMD EPYC)."]}}